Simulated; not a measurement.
{"formula": "Mg2ZnMoN4", "space_group": "I-42m", "property": "phonon spectrum", "method": {"name": "harmonic phonons by finite displacements in r²SCAN", "program": "The DFT code for the forces and phonopy 4.13 for the interpolation, with our own scripts for the force constants and sums", "known_error": "In our tests of r²SCAN on insulators without moments, the highest optical frequency at Γ, without any longitudinal shift, was typically 1.3% from the measured one (91 crystals) and the entropy at 298 K 1.2% (62), with nine in ten within about 6 and 4%, but one soft polar mode was 30% too low."}, "notes": ["The force constants are from frozen waves at 10 distinct wavevectors, on a superlattice that is at least 13 Å across.", "The LO–TO splitting is from Born charges and ε∞ found by perturbation theory with r²SCAN.", "The sums over the modes are given whether or not the crystal survives to each temperature, and leave out anharmonicity and thermal expansion.", "An instability between the calculated wavevectors could be missed, as could a weak one to a uniform strain.", "The Debye temperature is that of a Debye spectrum with the same mean frequency, and can lie far from the usual one, which rests on the sound waves.", "The dispersion's lines are in the reciprocal axes of the conventional cell, and run from Γ up to the wave that doubles the primitive cell. A point with * is interpolated, which is least sure for the lowest branches, and can make a real mode imaginary. At ζ = 0 the longitudinal modes have their shift for that direction.", "Wavevectors q are in the reciprocal axes of the conventional cell.", "The remaining notes are on the crystal's structure and ground state.", "The gap in r²SCAN is typically 20 to 30% too narrow, by our tests."], "structure": {"cell": {"a": 4.641, "c": 9.326}, "sites": [["Mg", "4d", 0, 0.5, 0.25], ["Zn", "2a", 0, 0, 0], ["Mo", "2b", 0, 0, 0.5], ["N", "8i", 0.2316, 0.2316, 0.3846]], "relaxed_in": "r²SCAN", "starting_structure": "a calculated one from the Alexandria database"}, "values": {"has_imaginary_modes": false, "highest_frequency_cm-1": 882, "optical_frequencies_at_gamma_cm-1": [165, 176, 176, 263, 263, 286, 330, 330, 369, 446, 446, 465, 484, 512, 512, 537, 579, 690, 690, 714, 866], "frequencies_at_zone_boundary_cm-1": {"q = (0, 0, 1)": [109, 109, 142, 177, 177, 214, 215, 215, 242, 323, 331, 331, 445, 450, 450, 511, 514, 514, 565, 601, 702, 702, 816, 882], "q = (1/2, 1/2, 0)": [117, 119, 134, 145, 159, 188, 203, 221, 286, 299, 360, 392, 418, 450, 484, 486, 527, 532, 548, 550, 718, 725, 764, 875], "q = (1/2, 0, 1/2)": [122, 127, 157, 159, 165, 201, 255, 269, 285, 292, 315, 336, 421, 470, 474, 500, 503, 531, 537, 571, 704, 740, 801, 869]}, "dispersion_cm-1": {"(ζ, 0, 0)": {"ζ = 0": [0, 0, 0, 165, 176, 185, 263, 278, 286, 330, 343, 369, 446, 448, 465, 484, 512, 534, 537, 579, 690, 714, 835, 866], "ζ = 1/4*": [62, 79, 115, 157, 179, 181, 261, 268, 298, 302, 335, 361, 433, 459, 470, 493, 518, 525, 539, 575, 695, 716, 826, 867], "ζ = 1/2": [120, 137, 146, 155, 174, 190, 259, 279, 281, 284, 326, 329, 419, 470, 482, 500, 503, 526, 537, 570, 695, 750, 800, 869], "ζ = 3/4*": [121, 126, 134, 179, 185, 194, 234, 237, 267, 311, 319, 338, 428, 457, 462, 507, 520, 523, 548, 570, 699, 751, 795, 875], "ζ = 1": [109, 109, 142, 177, 177, 214, 215, 215, 242, 323, 331, 331, 445, 450, 450, 511, 514, 514, 565, 601, 702, 702, 816, 882]}, "(ζ, ζ, 0)": {"ζ = 0": [0, 0, 0, 165, 176, 185, 263, 278, 286, 330, 343, 369, 446, 448, 465, 484, 512, 534, 537, 579, 690, 714, 835, 866], "ζ = 1/8*": [39, 56, 92, 162, 170, 191, 251, 282, 292, 311, 332, 372, 444, 445, 476, 488, 514, 530, 541, 575, 694, 708, 832, 866], "ζ = 1/4": [76, 109, 152, 155, 165, 184, 226, 265, 298, 302, 316, 375, 442, 445, 491, 497, 513, 521, 548, 565, 702, 704, 816, 869], "ζ = 3/8*": [108, 132, 141, 144, 168, 188, 211, 221, 296, 299, 339, 383, 435, 448, 488, 490, 519, 528, 550, 555, 711, 714, 786, 873], "ζ = 1/2": [117, 119, 134, 145, 159, 188, 203, 221, 286, 299, 360, 392, 418, 450, 484, 486, 527, 532, 548, 550, 718, 725, 764, 875]}, "(0, 0, ζ)": {"ζ = 0": [0, 0, 0, 166, 176, 176, 263, 263, 286, 330, 330, 381, 446, 446, 484, 512, 512, 522, 537, 579, 690, 690, 834, 866], "ζ = 1/4*": [38, 38, 59, 167, 175, 175, 258, 258, 280, 330, 330, 376, 447, 447, 488, 497, 512, 512, 560, 577, 691, 691, 830, 869], "ζ = 1/2": [73, 73, 111, 173, 173, 174, 244, 244, 264, 331, 331, 361, 448, 448, 470, 497, 513, 513, 573, 582, 696, 696, 824, 875], "ζ = 3/4*": [99, 99, 137, 174, 174, 196, 226, 226, 248, 331, 331, 338, 450, 450, 451, 507, 514, 514, 567, 596, 700, 700, 818, 880], "ζ = 1": [109, 109, 142, 177, 177, 214, 215, 215, 242, 323, 331, 331, 445, 450, 450, 511, 514, 514, 565, 601, 702, 702, 816, 882]}}, "density_of_states": {"bin_width_cm-1": 50, "percent_of_modes": [0, 2, 10, 13, 5, 10, 6, 4, 7, 9, 13, 5, 0, 1, 7, 3, 2, 4]}, "mean_frequency_cm-1": 406, "mean_frequency_by_element_cm-1": {"Mg": 328, "Zn": 162, "Mo": 284, "N": 537}, "debye_temperature_of_the_mean_frequency_K": 779, "widest_gap_cm-1": 89, "branch_groups": [{"branches": 12, "range_cm-1": [0, 392], "kinetic_energy_percent": {"Mg": 38, "Zn": 25, "Mo": 20, "N": 18}}, {"branches": 8, "range_cm-1": [418, 601], "kinetic_energy_percent": {"N": 80, "Mg": 18}}, {"branches": 3, "range_cm-1": [690, 835], "kinetic_energy_percent": {"N": 84, "Mo": 15}}, {"branches": 1, "range_cm-1": [866, 882], "kinetic_energy_percent": {"N": 98}}], "zero_point_energy_meV_per_atom": 75.5, "vibrational_free_energy_meV_per_atom": {"50 K": 75, "100 K": 74, "200 K": 67, "298 K": 53, "600 K": -23, "1000 K": -179}, "vibrational_entropy_J_per_K_mol_atoms": {"50 K": 0.7, "100 K": 3.5, "200 K": 10.4, "298 K": 16.7, "600 K": 31.1, "1000 K": 43.1}, "isochoric_heat_capacity_J_per_K_mol_atoms": {"50 K": 2.0, "100 K": 6.5, "200 K": 13.7, "298 K": 17.9, "600 K": 22.7, "1000 K": 24.1}, "isochoric_specific_heat_at_298_K_J_per_g_K": 0.539, "mean_on_site_force_constant_N_per_m": {"Mg": 175, "Zn": 121, "Mo": 710, "N": 269}, "rms_displacement_along_one_axis_at_298_K_Å": {"Mg": 0.076, "Zn": 0.081, "Mo": 0.057, "N": 0.074}, "rms_displacement_along_one_axis_at_0_K_Å": {"Mg": 0.05, "Zn": 0.043, "Mo": 0.031, "N": 0.053}, "rms_displacement_by_axis_at_298_K_Å": {"Mg": {"c": 0.076, "perpendicular to c": 0.075}, "Zn": {"c": 0.086, "perpendicular to c": 0.078}, "Mo": {"c": 0.058, "perpendicular to c": 0.057}, "N": {"c": 0.076, "perpendicular to c": 0.073}}}, "ground_state": {"method": "r²SCAN", "program": "dft", "energy_above_hull_meV_per_atom": 34, "magnetic_order": "none"}, "notes_on_the_results": {"notes": ["The optical frequencies at Γ are without the shift of the longitudinal modes, which takes none above the highest.", "The zone's boundary is listed only where a wave doubles the cell. The softest mode there has 57% of its kinetic energy on Zn, 29% on Mo and 12% on N, and moves the atoms mostly perpendicular to c. Zn moves furthest."]}, "run_times": {"this_property": ["r²SCAN single point, 11 runs (8 atoms, 256 k-points): 9 to 18 s each on 4 vCPUs (AMD EPYC), summing to 3.0 min.", "r²SCAN single point, 67 runs: from 6 s (16 atoms, 128 k-points) to 22 s (32 atoms, 64 k-points) on 16 vCPUs (AMD EPYC), summing to 17 min.", "r²SCAN DFPT permittivity and Born charges with their ground state (8 atoms, 128 k-points, further k-points of its own for the field's response): 15 s on 4 vCPUs (AMD EPYC).", "phonopy, phonon spectrum and thermal properties from given force constants (8 atoms): 3 s on 4 vCPUs (Intel Xeon).", "phonopy, phonon density of states from given force constants (8 atoms): 2 s on 4 vCPUs (Intel Xeon).", "phonopy, phonon dispersion from given force constants (8 atoms): 1 s on 4 vCPUs (Intel Xeon).", "Together these used 4.8 vCPU-hours."]}}